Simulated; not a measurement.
{"formula": "BaLa2In2S7", "space_group": "Pbam", "property": "the gap and the moments in a hybrid functional", "method": {"name": "a hybrid functional, starting from the crystal as relaxed in r²SCAN", "program": "dft", "settings": {"hybrid": "r2SCAN0"}, "run_in": "r²SCAN0", "as_run": ["The DFT code calculated the crystal as relaxed in r²SCAN, with no atom moved, in r²SCAN0, which has 25% exact exchange at every range, with the rest of exchange and correlation from r²SCAN."], "in_general": "Bands and any moments are made self-consistent in the hybrid from the ground state's magnetic order, with atoms held and without spin–orbit coupling. The less a crystal screens, the more exact exchange it needs. In our tests against 125 nonmagnetic solids' measured gaps, HSE06 was mostly nearer where PBE0 gave under 5 eV, which averaged 0.5 too wide. PBE0 was nearer above. Beyond 6.5 eV both fell short. The DFT code gives the levels and the moments, and our own scripts find the band edges among them."}, "notes": ["The DFT code calculated the crystal as relaxed in r²SCAN, with no atom moved, in r²SCAN0, which has 25% exact exchange at every range, with the rest of exchange and correlation from r²SCAN."], "structure": {"cell": {"a": 11.678, "b": 12.505, "c": 4.09}, "sites": [["Ba", "2a", 0, 0, 0], ["La", "4g", 0.1195, 0.3551, 0], ["In", "4h", 0.2087, 0.6212, 0.5], ["S", "2d", 0, 0.5, 0.5], ["S", "4g", 0.1402, 0.7141, 0], ["S", "4h", 0.0861, 0.1944, 0.5], ["S", "4h", 0.2136, 0.9373, 0.5]], "relaxed_in": "r²SCAN", "starting_structure": "a calculated one from the Open Quantum Materials Database"}, "values": {"band_gap_by_r²SCAN0_in_eV": 3.17}, "notes_on_the_results": {"notes": ["Band gap (r²SCAN0): 3.17 eV, direct, at Γ. r²SCAN's own gap is 1.77 eV, and direct."]}, "run_times": {"this_calculation": ["r²SCAN0 single point with band energies (24 atoms, 24 k-points, bands at 4 k-points): 73 s on 32 vCPUs (Intel Xeon)."]}}